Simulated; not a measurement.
{"formula": "SrPdCuGa2", "space_group": "I-4m2", "property": "plasma frequency and Fermi velocity", "method": {"name": "r²SCAN", "program": "The DFT code and BoltzTraP2 26.3.1", "known_error": "In our tests on 28 metals, its plasma frequencies missed the measured ones by 13% in the median and were mostly too high, most of all in the magnets Fe and FeSn, at 1.7 and 2.6 times the measured."}, "notes": ["BoltzTraP2 interpolated the bands from 180 irreducible k-points. The sums over the Fermi surface are at 300 K, without spin–orbit coupling. The plasma frequency is Drude's, unscreened. All electrons are taken to have one mean free path λ, which isn't calculated. Correlations that make electrons heavier are left out."], "structure": {"cell": {"a": 4.45, "c": 9.943}, "sites": [["Sr", "2a", 0, 0, 0], ["Pd", "2c", 0, 0.5, 0.25], ["Cu", "2d", 0, 0.5, 0.75], ["Ga", "4e", 0, 0, 0.364]], "relaxed_in": "r²SCAN", "starting_structure": "a calculated one from the Alexandria database"}, "values": {"plasma_frequency_eV": 5.36, "rms_fermi_velocity_1e5_m_per_s": 7.47, "resistivity_times_mean_free_path_1e-16_ohm_m2": 13.3, "lowest_plasma_frequency_eV": 4.99, "highest_plasma_frequency_eV": 5.53, "resistivity_times_mean_free_path_along_best_axis_1e-16_ohm_m2": 11.8, "resistivity_times_mean_free_path_along_worst_axis_1e-16_ohm_m2": 17.6}, "ground_state": {"method": "r²SCAN", "program": "dft", "energy_above_hull_meV_per_atom": 46, "magnetic_order": "none"}, "notes_on_the_results": {"notes": ["The plasma frequency is 5.53 eV in the ab plane and 4.99 along c, with a root mean square of 5.36. On their own k-mesh, these sums have 0.39 states per eV and atom at the Fermi level.", "The resistivity times λ is 11.8 × 10⁻¹⁶ Ω m² in the ab plane and 17.6 along c, with a harmonic mean of 13.3."]}, "run_times": {"this_property": ["r²SCAN single point with band energies, 3 runs (5 atoms, 512 k-points): from 19 s (bands at 89 k-points) to 83 s (bands at 320 k-points) on 4 vCPUs (Intel Xeon), summing to 2.5 min.", "BoltzTraP2, band interpolation and Boltzmann transport, 2 runs (5 atoms, 4 bands): 10 s (89 irreducible k-points) and 10 s (180 irreducible k-points) on 4 vCPUs (AMD EPYC).", "Together these used 12 vCPU-minutes."]}}